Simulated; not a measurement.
{"formula": "BaZn2F6", "space_group": "C2/m", "property": "orbital make-up of the electronic states", "method": {"name": "r²SCAN, with Löwdin's projections of the states", "program": "our DFT code", "known_error": "In our tests on 61 crystals, our DFT code and VASP agreed within 0.05 eV on a centre and 1 point on a share nine times in ten, but another choice of orbitals often changes a share by 10 to 60% of itself, and typically moves a centre by 0.1 eV, or by 0.3 for an early metal's d and 0.7 for a metal's p."}, "notes": ["Our DFT code projects the states on free atoms' orbitals, made orthogonal by Löwdin's method, and our own script averages over energy, so counts and shares are approximate.", "A shell's centre is the mean energy of the middle 80% of its filled states, over all its element's atoms, and its marks are the means around their 10% and 90% points. Its count includes its share of the bonds, so a formally empty shell has one too.", "What a shell has below the lowest energy that is counted, as in the 2s bands of N, O and F, is left out, so its count can be short.", "In our tests against measurement (in arXiv:1505.05245 and arXiv:2007.11150), r²SCAN put the d states of Zn and Cd 1.6 to 3.2 eV too high.", "Energies are from the valence-band top, and states are counted down to −12 eV, or −17 for Ba 5p and Zn 3d. A shell may have gaps between its marks, so its centre is a mean and needn't be a level. Weight in a distant band can pull a mark far out, and the centre too.", "The shares of the highest filled and the lowest empty state are means over any states that are degenerate with them. Those within 0.3 eV can differ, since a flatter band nearby can outweigh that state.", "The empty d shell of Ba is projected on for the shares, and not for the counts.", "The d shell of Ba is wide enough to take in part of the neighbours' states, so its weight in the filled states can be too high.", "These states are calculated without spin–orbit coupling, which would split Ba 5p.", "The remaining notes are on the crystal's structure and ground state.", "The gap of a halide in r²SCAN is typically 25 to 35% too narrow, by our tests."], "caution": "Some of these results are doubtful; see the notes after them.", "structure": {"cell": {"a": 10.124, "b": 4.143, "c": 7.699, "beta": 117.62}, "sites": [["Ba", "2a", 0, 0, 0], ["Zn", "4i", 0.1722, 0, 0.5839], ["F", "4i", 0.0152, 0, 0.6737], ["F", "4i", 0.2901, 0, 0.4247], ["F", "4i", 0.3289, 0, 0.8571]], "relaxed_in": "r²SCAN", "starting_structure": "a calculated one from the Alexandria database"}, "values": {"filled_shells": {"Ba 5p": {"electrons_per_atom": 5.9, "centre_eV": -9.22, "lower_mark_eV": -9.3, "upper_mark_eV": -7.6}, "Zn 3d": {"electrons_per_atom": 10.0, "centre_eV": -2.8, "lower_mark_eV": -4.3, "upper_mark_eV": -0.7}, "F 2p": {"electrons_per_atom": 5.8, "centre_eV": -2.31, "lower_mark_eV": -4.4, "upper_mark_eV": -0.7}}, "shares_within_0.3_eV_of_the_valence_band_top_percent": {"F 2p": 60, "Zn 3d": 39, "Ba 5d": 1, "the rest": 1}, "shares_within_0.3_eV_of_the_conduction_band_bottom_percent": {"F 2p": 5, "Ba 5d": 1, "the rest": 94}, "shares_of_the_highest_filled_state_percent": {"F 2p": 60, "Zn 3d": 38, "the rest": 2}, "shares_of_the_lowest_empty_state_percent": {"F 2p": 4, "the rest": 95}}, "ground_state": {"method": "r²SCAN", "program": "our DFT code", "energy_above_hull_meV_per_atom": 52, "magnetic_order": "none"}, "notes_on_the_results": {"notes": ["The highest energy at which Ba 5p holds most of the states is −9.02 eV, and the next band begins 4.00 eV above that.", "The rest of the states lies in shells that aren't named, such as most elements' outer s, or in no orbital, as between the atoms. At the conduction-band bottom it is so large that the named shells are a poor description. Most metals' empty p shells aren't projected on, so their neighbours' counts and shares take in part of that weight.", "The remaining notes are on the crystal's structure and ground state.", "Another structure of this formula, one from Alexandria in space group P-31m, lies 28 meV per atom below the crystal."]}, "run_times": {"this_property": ["Our DFT code, r²SCAN single point with density of states, 2 runs (9 atoms, 7×7×7 k-mesh, 15×15×15 k-mesh for the density of states): 30 to 31 s each on 16 vCPUs (AMD EPYC).", "Of these, the runs added for the analysis of the shells (methods run: r²SCAN) used 8.0 vCPU-minutes.", "Of these, the runs added for the analysis of the band edges (methods run: r²SCAN) used 8.3 vCPU-minutes.", "A calculation may also rest on runs that weren't added for it."]}}